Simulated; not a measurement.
{"kind": "a ferroelectric domain wall in a random alloy", "material": "Hf₀.₃₇₅Zr₀.₆₂₅O₂", "phase": "the polar orthorhombic phase (Pca2₁), with its long axis a, its polar and spacer layers of oxygen stacked along b, and its polar axis c. Its non-polar parent is taken as the cubic fluorite", "condition": "on its own relaxed lattice", "wall": "180° wall on (010), with the tetragonal pattern reversed and the polar layers in register, which is locally Pbca", "domains": "B is A under the operation (a,b,−c) about a cation's site of the cubic fluorite. The tetragonal pattern is the oxygen columns' alternating shift along a.", "route": "As the wall moves, each oxygen stays within its own tetrahedron of cations.", "method": "Plane-wave PAW DFT at 0 K, with no applied field and no zero-point energy, in the DFT code, whose builds are named with the runs below. The main method is r²SCAN+rVV10, on whose forces the structures were relaxed. The periodic cell has 168 sites and two walls, and is 35 Å long. It holds one random arrangement (number 1), with the guests spread evenly over the planes, and its lattice is the single domain's, relaxed in the host's shape. The wall's energy is the mean of four walls, from two cells in which the domains have changed places, so that the alloy's local preference for either domain cancels. One wall was then put at four places, 5.0 Å apart, which climbing elastic bands join. The learned potential PET-MAD proposed starts and steps. It relaxed 6 shaken copies of each single domain, 11 of each place of the wall and several starting paths for each band, and DFT tried the lowest. A copy of a single domain in which a row had reversed wasn't counted, though in a rich alloy one can be lower. The values in r²SCAN, PBEsol, LDA and HSE06 are single points on the main method's structures, stretched as each one's lattice of the pure host is, which tend to agree better than separate relaxations would. In a rich alloy the pure host's stretch leaves the other methods under stress. The DFT code's energies are on a shifted 2×2×1 k-mesh, at a cutoff of 540 eV (510 in HSE06). Its search for lower electronic states was on for each of those points, which were closed shells, without spin.", "numerical_checks": "One arrangement in a small cell is only a sample. Along one series of AlScN the wall's energy strayed from a smooth trend by up to about 20%. Barriers hold only for the cell that is named, since in AlN eight lone defects' effects on one changed by 100% of their mean size, on average, in a cell of twice the area.", "series": ["The 180° wall on (010), with the tetragonal pattern reversed and the polar layers in register, which is locally Pbca, moving so that each oxygen stays within its own tetrahedron of cations, in HfO₂ alloyed with Zr, in arrangement 1, changing the share of its Hf that is replaced", "The 180° wall on (010), with the tetragonal pattern reversed and the polar layers in register, which is locally Pbca, moving so that each oxygen stays within its own tetrahedron of cations, in HfO₂ with about 62% of its Hf replaced, in arrangement 1, changing the guests"], "lab_check": "No measured wall energy, barrier or binding energy was found for HfO₂ or ZrO₂, so these values are unchecked. Of the first twelve 180° walls calculated in Hf₀.₅Zr₀.₅O₂, the main method's lowest is the one that is locally Pbca, which is the one that has been imaged (PMC8814215). That is a weak test, since earlier calculations agree. A preprint's line scans find more La at two of HfO₂'s walls than in the domains (arXiv:2603.15041), and our mark, set beforehand, was that La paired with a vacancy binds by over 0.05 eV at more than half of the walls. It does so at four of the six that were calculated, one of them by only 0.07 eV, and the other two give no binding, since the vacancy hops. That too is weak, as it tests only a sign, and our rule for telling a hop was settled after those runs.", "wall_energy_mJ_per_m2": {"r²SCAN+rVV10": -30, "r²SCAN": -19, "PBEsol": -22, "LDA": -31, "HSE06": -9}, "mean_barrier_of_the_three_steps_in_both_directions_mJ_per_m2": {"r²SCAN+rVV10": 581, "r²SCAN": 560, "PBEsol": 521, "LDA": 541, "HSE06": 514}, "agreement": "The methods agree on the sign of the wall's energy, and span 71% of the largest value. The methods agree on the sign of the mean barrier to one step of the wall, and span 12% of the largest value.", "frame": "The wall lies in the xy plane, with the domain A above it and B below, and a step moves it upwards, so that B grows. From the non-polar parent, A's cations are shifted against its anions towards +x, and B's towards −x, and at a 90° wall both towards +z as well. A row is a line of atoms along x.", "steps": [{"band": 1, "cations_beside_the_oxygens_that_move": {"Zr": 5, "Hf": 3}, "barrier_upwards_and_downwards_eV": {"r²SCAN+rVV10": [1.956, 1.98], "r²SCAN": [1.898, 1.919], "PBEsol": [1.748, 1.767], "LDA": [1.791, 1.815], "HSE06": [1.737, 1.747]}}, {"band": 2, "cations_beside_the_oxygens_that_move": {"Zr": 5, "Hf": 3}, "barrier_upwards_and_downwards_eV": {"r²SCAN+rVV10": [1.917, 1.92], "r²SCAN": [1.849, 1.852], "PBEsol": [1.714, 1.716], "LDA": [1.759, 1.762], "HSE06": [1.704, 1.706]}}, {"band": 3, "cations_beside_the_oxygens_that_move": {"Hf": 3, "Zr": 5}, "barrier_upwards_and_downwards_eV": {"r²SCAN+rVV10": [1.909, 1.899], "r²SCAN": [1.86, 1.851], "PBEsol": [1.722, 1.714], "LDA": [1.736, 1.726], "HSE06": [1.717, 1.714]}}], "in_r²SCAN+rVV10": {"lattice_Å": {"a": 5.255, "b": 5.045, "c": 5.068}, "shift_between_the_domains_as_a_share_of_the_pure_host's": 0.996, "wall's_area_in_the_cell_Å2": 53.3, "pure_host's_wall_energy_mJ_per_m2": -39, "bonds_and_charges": {"about": "An ion's neighbours are the counter-ions within 1.27 times the mean of its three shortest bonds.", "in_a_single_domain": {"O": {"least_and_most_Bader_charge": [-1.37, -1.34]}, "Zr": {"ions_by_number_of_neighbours": {"7": 35}, "shortest_mean_longest_bond_Å": [2.027, 2.159, 2.257], "least_and_most_Bader_charge": [2.69, 2.69]}, "Hf": {"ions_by_number_of_neighbours": {"7": 21}, "shortest_mean_longest_bond_Å": [2.024, 2.145, 2.242], "least_and_most_Bader_charge": [2.73, 2.73]}}, "within_2.9_Å_of_the_walls": {"O": {"least_and_most_Bader_charge": [-1.37, -1.34]}, "Zr": {"ions_by_number_of_neighbours": {"7": 9}, "shortest_mean_longest_bond_Å": [2.03, 2.157, 2.232], "least_and_most_Bader_charge": [2.69, 2.69]}, "Hf": {"ions_by_number_of_neighbours": {"7": 7}, "shortest_mean_longest_bond_Å": [2.027, 2.144, 2.216], "least_and_most_Bader_charge": [2.73, 2.73]}}}}, "gap_on_the_k-mesh,_which_misses_Γ,_in_a_single_domain_and_with_the_walls_eV": {"r²SCAN+rVV10": [4.67, 4.61], "HSE06": [5.77, 5.71]}, "structure_in_r²SCAN+rVV10": {"about": "The atoms within 2.9 Å of the plane where the domains were joined, in Å.", "cell": [[5.068, 5.255, 0.0], [-5.068, 5.255, 0.0], [0.005, 0.002, 35.247]], "atoms": ["O 1.907 0.685 -2.125", "O -0.633 7.210 -2.117", "O 1.936 3.299 -2.887", "O 4.465 4.587 -2.898", "O 1.894 5.935 -2.123", "O -0.647 1.959 -2.123", "O -3.138 3.303 -2.881", "O -0.594 4.589 -2.889", "Zr 0.020 0.175 -1.160", "Hf 2.563 2.449 -1.156", "Hf 0.027 5.433 -1.154", "Hf -2.510 2.444 -1.154", "O 1.287 1.382 0.214", "O -1.251 6.506 0.212", "O 1.260 3.891 -0.234", "O 3.781 3.998 -0.226", "O 1.288 6.615 0.224", "O -1.260 1.251 0.225", "O -3.809 3.869 -0.223", "O -1.279 3.997 -0.236", "Zr -0.013 2.804 1.158", "Zr -2.550 5.075 1.161", "Zr -0.013 8.057 1.163", "Hf 2.517 5.076 1.154", "O 0.619 1.949 2.894", "O -1.902 5.932 2.893", "O 0.645 4.592 2.118", "O 3.154 3.302 2.116", "O 0.635 7.217 2.899", "O -1.913 0.672 2.892", "O -4.448 4.592 2.124", "O -1.904 3.301 2.134"]}, "run_times": ["r²SCAN+rVV10 relaxation of the unit cell, with starts or steps proposed by the learned potential PET-MAD, and its Berry phases (12 atoms): 73 s on 8 vCPUs (AMD EPYC).", "r²SCAN+rVV10 relaxations and elastic bands of a clean wall in the DFT code, with starts or steps proposed by the learned potential PET-MAD and a rough term for long-range fields (84 atoms): 2,185 s on 16 vCPUs (AMD EPYC).", "r²SCAN+rVV10 single points, with a search for lower electronic states, 2 runs (84 to 168 atoms): 265 to 1,142 s each on 16 vCPUs (AMD EPYC).", "r²SCAN+rVV10 relaxations of the alloy's two single domains, in the DFT code, with starts or steps proposed by the learned potential PET-MAD (168 atoms): 609 s on 16 vCPUs (Intel Xeon).", "r²SCAN+rVV10 relaxations of the alloy with the wall at one place, in the DFT code, with starts or steps proposed by the learned potential PET-MAD, 5 runs (168 atoms): 218 to 402 s each on 16 vCPUs (AMD EPYC 9755, Intel Xeon).", "r²SCAN+rVV10 elastic bands of one step of the wall, in the DFT code, with starts or steps proposed by the learned potential PET-MAD, 3 runs (168 atoms): 2,238 to 6,517 s each on 16 vCPUs (AMD EPYC, Intel Xeon, Intel Xeon 6975P-C).", "r²SCAN relaxation of the unit cell, with starts or steps proposed by the learned potential PET-MAD, and its Berry phases (12 atoms): 61 s on 8 vCPUs (AMD EPYC).", "r²SCAN single points, with a search for lower electronic states (168 atoms): 1,679 s on 16 vCPUs (Intel Xeon).", "PBEsol relaxation of the unit cell, with starts or steps proposed by the learned potential PET-MAD, and its Berry phases (12 atoms): 63 s on 8 vCPUs (AMD EPYC).", "PBEsol single points, with a search for lower electronic states (168 atoms): 414 s on 16 vCPUs (Intel Xeon).", "LDA relaxation of the unit cell, with starts or steps proposed by the learned potential PET-MAD, and its Berry phases (12 atoms): 55 s on 8 vCPUs (AMD EPYC).", "LDA single points, with a search for lower electronic states (168 atoms): 378 s on 16 vCPUs (AMD EPYC).", "HSE06 relaxation of the unit cell, with starts or steps proposed by the learned potential PET-MAD (12 atoms): 63 s on 8 vCPUs (AMD EPYC).", "HSE06 single points, with a search for lower electronic states (168 atoms): 14,626 s on 16 vCPUs (Intel Xeon)."]}